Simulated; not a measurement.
{"formula": "Co2CrGe", "space_group": "Fm-3m", "property": "plasma frequency and Fermi velocity", "method": {"name": "r²SCAN", "program": "The DFT code and BoltzTraP2 26.3.1", "known_error": "In our tests on 28 metals, its plasma frequencies missed the measured ones by 13% in the median and were mostly too high, most of all in the magnets Fe and FeSn, at 1.7 and 2.6 times the measured."}, "notes": ["BoltzTraP2 interpolated the bands from 364 irreducible k-points. The sums over the Fermi surface are at 300 K, without spin–orbit coupling. The plasma frequency is Drude's, unscreened. All electrons are taken to have one mean free path λ, which isn't calculated. Correlations that make electrons heavier are left out.", "These are the figures of the magnetic order that is given, and can change much with that order.", "The remaining notes are on the crystal's structure and ground state.", "r²SCAN can give a metal moments that are too large, or that the real one lacks, and can choose the wrong order."], "structure": {"cell": {"a": 5.688}, "sites": [["Co", "8c", 0.25, 0.25, 0.25], ["Cr", "4a", 0, 0, 0], ["Ge", "4b", 0.5, 0.5, 0.5]], "relaxed_in": "r²SCAN", "starting_structure": "a calculated one from the Open Quantum Materials Database"}, "values": {"plasma_frequency_eV": 3.3, "rms_fermi_velocity_1e5_m_per_s": 3.1, "resistivity_times_mean_free_path_1e-16_ohm_m2": 15.8, "spin_polarisation_of_current_percent": 100}, "ground_state": {"method": "r²SCAN", "program": "dft", "energy_above_hull_meV_per_atom": 0, "magnetic_order": "ferromagnetic"}, "notes_on_the_results": {"notes": ["The mean plasma frequency is 3.30 eV for the majority spin and 0.10 eV for the minority spin, which add in squares. In these sums the two spins have 0.49 and 0.00 states per eV and atom. With one relaxation time, the current's spin polarisation is 100%, in favour of the majority spin."]}, "run_times": {"this_property": ["r²SCAN single point with band energies, 5 runs (4 atoms, 17×17×17 k-mesh, spin-polarised): from 16 s (bands at 72 k-points) to 25 s (bands at 320 k-points) on 4 vCPUs (AMD EPYC), summing to 1.7 min.", "BoltzTraP2, band interpolation and Boltzmann transport, 3 runs (4 atoms, 8 bands): from 9 s (72 irreducible k-points) to 11 s (145 irreducible k-points) on 4 vCPUs (Intel Xeon), summing to 30 s.", "Together these used 8.8 vCPU-minutes."]}}